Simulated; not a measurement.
{"property": "how strain changes a hop's barrier", "host": "fcc Au", "formula": "Au", "defect": "Nb on a site of Au paired with a vacancy of Au", "symbol": "Nb_Au–v_Au", "method": "Plane-wave PAW DFT, in a supercell of 108 sites with 4×4×4 k-points, Methfessel–Paxton smearing of 0.2 eV and the defect's own symmetry, at 0 K and without vibrations, dispersion or spin–orbit coupling. The starts are the lowest form and the highest saddle of the lowest path for long-range travel that a search with elastic bands had found in r²SCAN, without strain and with an older build. That path keeps the vacancy within 4.2 Å of the guest. PBEsol relaxed the atoms to 0.005 eV/Å without strain, and to 0.01 at each strain of the series. The saddle, to twice those forces, came from a minimum-mode search on 2×2×2 k-points that tested its curvature and order once but not its ends, and was mostly followed by relaxations across that mode and our own Newton steps along it. r²SCAN and RPBE each moved the atoms again, without strain. Each method has its own lattice and elastic constants, and its cutoff's middle is 390 eV in PBEsol, 450 eV in r²SCAN and 390 eV in RPBE. Each relaxed cell was searched for lower electronic states of that symmetry. A strained one starts from the unstrained structure and magnetic order, so another form may come lower under strain. Dipoles come from the stress less the perfect supercell's, averaged over the defect's own symmetry.", "known_error": "This kind missed its check against measurements. The main methods missed five measured migration volumes, all small and four of them in metals, by 93% of their mean size on average, and one in its sign. PBEsol came within 15% on average of ten activation volumes of diffusion in Cu, Ag, Au and Al, but those are mostly the vacancy's formation. Five interstitials' anisotropies at rest in bcc metals came within 4% on average, though four were measured only as one range. No compound or saddle's anisotropy was checked. The k-mesh suits the barrier and the migration volume, in which its error mostly cancels, but is coarse for each state's own relaxation volume and dipole. ", "definitions": "Strain and stress are positive in tension. The conventional cell's a lies along x and its b in the plane of x and y, and tensors are listed as xx, yy, zz, yz, xz and xy. The elastic dipole is minus the formation energy's slope in the strain, with the atoms' chemical potentials fixed. The relaxation volume is that energy's slope in the pressure, where 1 Å³ is 6.24 meV/GPa. It's the crystal's change of volume at a fixed number of sites. An atom's listed neighbours are only its nearest, and may leave out bonds that are over about a tenth longer. So these volumes and the series leave out the new site that a vacancy's atom may take elsewhere, which its formation volume and enthalpy would include. The barrier is the saddle's energy over the lowest form's, which needn't lie beside it, and leaves out the defect's formation. The migration dipole is the saddle's less the mean over the lowest form's orientations, and a positive migration volume means that pressure raises the barrier. Under biaxial strain the crystal is a film on the named plane with a free face, and under uniaxial stress a bar along the named direction with free sides, both by linear elasticity. Slopes are for the printed orientation under each equivalent plane or direction. The series takes at each sign the one that lowers the energy most, as if the defect could turn, and does so for the form and the saddle separately, so it gives the easiest copy of this hop, which needn't be enough for long-range travel. The barrier's slopes hold only while a strain splits the lowest form's orientations by less than kT.", "notes": [], "host_crystal": {"space_group": "Fm-3m", "a_b_c_Å": {"PBEsol": [4.083, 4.083, 4.083], "r²SCAN": [4.124, 4.124, 4.124], "RPBE": [4.198, 4.198, 4.198]}, "volume_per_atom_Å3": {"PBEsol": 17.01, "r²SCAN": 17.54, "RPBE": 18.5}, "bulk_modulus_GPa": {"PBEsol": 175, "r²SCAN": 154, "RPBE": 121}, "elastic_constants_in_PBEsol_GPa": {"C11": 193, "C12": 166, "C44": 34}}, "lowest_form": {"structure_in_PBEsol": {"point_group_within_0.04_Å": "4mm", "in_words": "One Nb has 12 Au at 2.84 to 2.87 Å, and lies on a site of Au, which in the perfect crystal has 12 neighbours at a mean 2.89 Å. A site of Au, which in the perfect crystal has 12 neighbours at a mean 2.89 Å, is empty, with 12 Au at 2.83 Å from its middle.", "nearest_atoms_Å": ["Nb 2.03 0.00 0.00", "Au 0.00 1.98 0.00", "Au 0.00 0.00 1.98", "Au -4.03 2.01 0.00", "Au -4.03 0.00 2.01", "Au -2.02 2.00 2.00", "Au 0.00 -1.98 0.00", "Au 0.00 0.00 -1.98", "Au -4.03 -2.01 0.00", "Au -2.02 -2.00 2.00", "Au -4.03 0.00 -2.01", "Au -2.02 2.00 -2.00", "Au -2.02 -2.00 -2.00", "Au 2.04 2.01 2.01", "Au 2.04 -2.01 2.01", "Au 2.04 2.01 -2.01", "Au 2.04 -2.01 -2.01", "Au 4.07 2.02 0.00", "Au 4.07 0.00 2.02", "Au 4.07 -2.02 0.00"]}, "Bader_charges_and_volumes_in_PBEsol": "Nb +1.48 e and 13.0 Å³", "elastic_dipole_eV": {"PBEsol": [-7.3, -7.1, -7.1, 0.0, 0.0, 0.0], "r²SCAN": [-7.2, -6.8, -6.8, 0.0, 0.0, 0.0], "RPBE": [-5.9, -5.6, -5.6, 0.0, 0.0, 0.0]}, "relaxation_volume_Å3": {"PBEsol": -6.6, "r²SCAN": -7.2, "RPBE": -7.5}}, "saddle": {"structure_in_PBEsol": {"point_group_within_0.04_Å": "mmm", "in_words": "One Nb lies between the sites, with 4 Au at 2.66 Å. A site of Au, which in the perfect crystal has 12 neighbours at a mean 2.89 Å, is empty, with 7 Au at 2.66 to 2.84 Å and 4 Au at 3.03 Å from its middle. A second has the same distances. The largest moments, in μB, are 0.83 on Nb.", "nearest_atoms_Å": ["Nb 0.00 0.00 0.00", "Au 1.03 -1.03 2.23", "Au -2.87 0.90 0.00", "Au -0.90 2.87 0.00", "Au -1.03 1.03 2.23", "Au 2.87 -0.90 0.00", "Au 0.90 -2.87 0.00", "Au 1.03 -1.03 -2.23", "Au -1.03 1.03 -2.23", "Au 3.00 3.00 0.00", "Au -3.00 -3.00 0.00", "Au -3.00 -1.02 2.03", "Au 1.02 3.00 2.03", "Au 3.00 1.02 2.03", "Au -1.02 -3.00 2.03", "Au -3.00 -1.02 -2.03", "Au 1.02 3.00 -2.03", "Au 3.00 1.02 -2.03", "Au -1.02 -3.00 -2.03"]}, "change_in_the_cell's_moment_μB": {"PBEsol": 1.2, "r²SCAN": 2.1, "RPBE": 1.9}, "guest's_moment_μB": {"PBEsol": 0.8, "r²SCAN": 1.4, "RPBE": 1.4}, "Bader_charges_and_volumes_in_PBEsol": "Nb +1.43 e and 16.0 Å³", "elastic_dipole_eV": {"PBEsol": [-6.4, -6.4, 0.5, 0.0, 0.0, 0.2], "r²SCAN": [-5.6, -5.6, 1.1, 0.0, 0.0, -0.3], "RPBE": [-4.8, -4.8, 1.5, 0.0, 0.0, -0.1]}, "relaxation_volume_Å3": {"PBEsol": -3.7, "r²SCAN": -3.5, "RPBE": -3.5}}, "hop": {"largest_moves_between_its_ends": "Nb by (2.1, 2.1, 0.0) Å", "barrier_eV": {"PBEsol": 1.74, "r²SCAN": 1.44, "RPBE": 1.49}, "migration_dipole_eV": {"PBEsol": [0.8, 0.8, 7.7, 0.0, 0.0, 0.2], "r²SCAN": [1.3, 1.3, 8.0, 0.0, 0.0, -0.3], "RPBE": [0.9, 0.9, 7.2, 0.0, 0.0, -0.1]}, "migration_volume_Å3": {"PBEsol": 2.8, "r²SCAN": 3.7, "RPBE": 4.0}, "slopes_of_the_barrier": {"meV_per_%_of_biaxial_strain": {"(1 1 1), (1 1 -1)": {"PBEsol": -16, "r²SCAN": -24, "RPBE": -20}, "(1 -1 -1), (1 -1 1)": {"PBEsol": -23, "r²SCAN": -14, "RPBE": -15}}, "meV_per_%_of_strain_under_uniaxial_stress": {"[1 0 0], [0 1 0]": {"PBEsol": 32, "r²SCAN": 30, "RPBE": 28}, "[0 0 1]": {"PBEsol": -70, "r²SCAN": -68, "RPBE": -63}}}, "classical_rates_with_an_assumed_prefactor_of_1e13_per_s": {"at_400_°C": {"log10_of_hops_per_s": {"PBEsol": 0.0, "r²SCAN": 2.2, "RPBE": 1.9}, "factor_at_1_GPa_of_pressure": {"PBEsol": 0.74, "r²SCAN": 0.67, "RPBE": 0.65}, "range_of_the_methods_in_decades": 2.2}}}, "agreement_of_the_methods": "Each of the defect's volumes and slopes has 3 methods. Of the 7 that aren't close to zero, they agree on every sign, and their range is a median 13% of the largest size.", "series_in_PBEsol": {"hydrostatic_pressure": {"volume_change_%": [-1.5, 0.0, 1.5], "pressure_GPa": [2.75, 0.0, -2.5], "lowest_form": {"mean_distance_from_Nb_to_its_12_nearest_Au_Å": [2.84, 2.851, 2.862], "mean_distance_from_an_empty_site_of_Au_to_its_neighbours_Å": [2.813, 2.83, 2.848]}, "saddle": {"mean_distance_from_Nb_to_its_4_nearest_Au_Å": [2.651, 2.664, 2.677], "mean_distance_from_an_empty_site_of_Au_to_its_neighbours_less_any_that_has_left_its_site_Å": [2.857, 2.872, 2.887]}, "barrier_eV": [1.785, 1.737, 1.692]}, "biaxial_strain_on_(1 1 1)_unless_another_is_named": {"strain_%": [-2.0, -1.0, 0.0, 1.0, 2.0], "stress_GPa": [-4.1, -1.83, 0.0, 1.45, 2.59], "volume_change_per_unit_strain": 0.62, "lowest_form": {"mean_distance_from_Nb_to_its_12_nearest_Au_Å": [2.839, 2.846, 2.851, 2.855, 2.859], "mean_distance_from_an_empty_site_of_Au_to_its_neighbours_Å": [2.812, 2.822, 2.83, 2.837, 2.841]}, "saddle": {"plane": ["(1 1 1)", "(1 1 1)", null, "(1 -1 -1)", "(1 -1 -1)"], "mean_distance_from_Nb_to_its_4_nearest_Au_Å": [2.655, 2.658, 2.664, 2.668, 2.673], "mean_distance_from_an_empty_site_of_Au_to_its_neighbours_less_any_that_has_left_its_site_Å": [2.858, 2.865, 2.872, 2.877, 2.88]}, "barrier_eV": [1.792, 1.762, 1.737, 1.731, 1.751]}, "uniaxial_stress_along_[1 0 0]_unless_another_is_named": {"strain_%": [-1.0, 0.0, 1.0], "stress_GPa": [-0.35, 0.0, 0.42], "volume_change_per_unit_strain": 0.07, "lowest_form": {"direction": ["[1 0 0]", null, "[0 1 0]"], "mean_distance_from_Nb_to_its_12_nearest_Au_Å": [2.85, 2.851, 2.851], "mean_distance_from_an_empty_site_of_Au_to_its_neighbours_Å": [2.829, 2.83, 2.831]}, "saddle": {"direction": ["[1 0 0]", null, "[0 0 1]"], "mean_distance_from_Nb_to_its_4_nearest_Au_Å": [2.666, 2.664, 2.67], "mean_distance_from_an_empty_site_of_Au_to_its_neighbours_less_any_that_has_left_its_site_Å": [2.871, 2.872, 2.872]}, "barrier_eV": [1.711, 1.737, 1.672]}}, "run_times": ["PBEsol relaxation and search for lower states of the perfect supercell, in the DFT code (108 atoms): 73 s on 32 vCPUs (AMD EPYC).", "PBEsol relaxation and search for lower states, in the DFT code, 2 runs (107 atoms): 450 to 699 s each on 32 vCPUs (AMD EPYC, Intel Xeon).", "PBEsol relaxations and searches for lower states under strain of the perfect supercell, in the DFT code, 6 runs (108 atoms): 198 to 465 s each on 32 vCPUs (AMD EPYC).", "PBEsol relaxations and searches for lower states under strain, in the DFT code, 3 runs (107 atoms): 841 to 7,963 s each on 32 vCPUs (AMD EPYC, Intel Xeon).", "PBEsol saddle search, in the DFT code (107 atoms): 442 s on 32 vCPUs (AMD EPYC).", "PBEsol saddle search and search for lower states, in the DFT code (107 atoms): 610 s on 32 vCPUs (AMD EPYC).", "PBEsol saddle searches and searches for lower states under strain, in the DFT code, 3 runs (107 atoms): 1,048 to 2,339 s each on 32 vCPUs (AMD EPYC).", "r²SCAN relaxation and search for lower states of the perfect supercell, in the DFT code (108 atoms): 88 s on 32 vCPUs (AMD EPYC).", "r²SCAN relaxation and search for lower states, in the DFT code (107 atoms): 1,400 s on 32 vCPUs (Intel Xeon).", "r²SCAN saddle search and search for lower states, in the DFT code (107 atoms): 657 s on 32 vCPUs (Intel Xeon).", "RPBE relaxation and search for lower states of the perfect supercell, in the DFT code (108 atoms): 39 s on 32 vCPUs (AMD EPYC).", "RPBE relaxation and search for lower states, in the DFT code (107 atoms): 305 s on 32 vCPUs (AMD EPYC 9755).", "RPBE saddle search and search for lower states, in the DFT code (107 atoms): 165 s on 32 vCPUs (AMD EPYC)."]}